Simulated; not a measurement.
{"formula": "La6C2O2N", "space_group": "C2/m", "property": "Bader charges", "method": {"name": "r²SCAN, with Bader's analysis of the density", "program": "our DFT code", "known_error": "In our tests on over 100 crystals, our DFT code's and VASP's mean charges of an element differed by 0.01 e in the median, and by about 0.3 e at most, in perchlorates, where our DFT code's match a calculation with all the electrons."}, "notes": ["Sites are numbered by element in the order of the structure's list, and are given only where an element's atoms differ by 0.05 e or more.", "A Bader charge is not an oxidation state: in a salt it's usually smaller, and in an alloy it also counts how the atoms share the space.", "Our own script averages the atoms' charges, and gives any maximum of the density on a bond between two like atoms of a non-metal or metalloid to those atoms.", "Electrons between the atoms, as in an electride, count as an atom's unless the density has a maximum there.", "The remaining notes are on the crystal's structure and ground state.", "r²SCAN can give a metal moments that are too large, or that the real one lacks, and can choose the wrong order."], "caution": "The crystal's structure or ground state is in some doubt; see the notes after the results.", "structure": {"cell": {"a": 6.582, "b": 11.312, "c": 6.517, "beta": 110.29}, "sites": [["La", "4i", 0.2327, 0, 0.7677], ["La", "8j", 0.2422, 0.1734, 0.2458], ["C", "4g", 0, 0.3282, 0], ["O", "4h", 0, 0.1681, 0.5], ["N", "2a", 0, 0, 0]], "relaxed_in": "r²SCAN", "starting_structure": "a calculated one from the Alexandria database"}, "values": {"mean_charges_e": {"La": 1.48, "C": -2.01, "O": -1.47, "N": -1.82}, "charges_of_unlike_sites_e": {"La1": 1.54, "La2": 1.46}, "mean_basin_volumes_Å3": {"La": 23.5, "C": 19.3, "O": 14.8, "N": 16.5}, "electrons_outside_the_atoms_per_formula_unit": 0.12}, "ground_state": {"method": "r²SCAN", "program": "our DFT code", "energy_above_hull_meV_per_atom": 36, "magnetic_order": "ferromagnetic", "kind_of_order_is_decided_in_this_method": false}, "notes_on_the_results": {"notes": ["The density has maxima away from the nuclei, whose 0.12 electrons per formula unit belong to no atom.", "The remaining notes are on the crystal's structure and ground state.", "The magnetic order is undecided, since a rougher run with opposed spins, which are slight within the atomic spheres, ended near or below parallel spins and wasn't followed up."]}, "run_times": {"this_property": ["Our DFT code, r²SCAN single point with Bader charges (11 atoms, 448 k-points, spin-polarised): 45 s on 16 vCPUs (AMD EPYC)."]}}